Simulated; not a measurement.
{"material": "amorphous SiO₂/largely crystalline HfO₂ with an oxide layer of 75% Pr and 25% Sr", "family": "dipole layers between amorphous silica and largely crystalline hafnia", "design": {"dopant": "Sr", "codopant": "Pr", "share": 75}, "added_cations_1e14_per_cm2": {"Pr": 5.44, "Sr": 1.81}, "method": "Learned potentials made this structure. NEP89 quenched the two films, and PET-MAD relaxed them, and then, with every mass set to 25 u, melted the middle of the stack at 5000 K, held it at 3200 K for 4.5 ps, cooled it to 1400 K in 9 ps and then to 100 K, and relaxed it. r²SCAN in our DFT code at 500 eV (PAW, Γ point, dipole correction) then relaxed it for up to 12 steps, towards 0.12 eV/Å. Atoms tagged 0 stayed where the potentials put them, and those tagged 2 moved as one body. The undoped stacks' and crystalline oxides' values were calculated beforehand in our DFT code, with the same PAW files. A threshold shift is the vacuum step of a blank, which is the same stack with a layer of HfO₂, less this stack's. The learned potential is poor for open 4f shells, so it melted La in place of Pr, and only the DFT relaxation tells the two apart. There Pr is trivalent, with its 4f electrons held in the core, so their levels are left out of the gap.", "check_against_measurements": "This method missed its check: for six elements, differences between mean shifts were 0.32 V off, where 0.25 was allowed and predicting no change gives 0.44. That supports a large change's direction, and not its size. The other quantities are unchecked. No measured shift was compared for Pr. Measured with Sr alone, in other stacks: the most negative of five caps of unknown dose (Kirsch et al., Applied Physics Letters, 2008), whose shifts were 0.25 to 0.6 V in size (Sivasubramani et al., VLSI Symposium 2007).", "limits": "There is no silicon channel, gate metal or fixed charge, and the layer was put at the interface by hand. The potentials have no explicit long-range electrostatics. PET-MAD's energies favour large dipoles more than r²SCAN's do, so it probably exaggerates differences between layers. The slab's free faces can set its gap. The melt's height is fixed by an assumed volume for each oxide, which the added thickness mostly repeats.", "note": "This is one small glass. Its step scatters from glass to glass by 0.6 to 1.2 V, depending on the layer, so only the mean of many is a prediction. A state's shares are as our DFT code divides it among the atoms, and another division would give other shares.", "caution": "Some of these results are doubtful; see the notes after them.", "zero_of_the_shifts": "The blank only adds HfO₂ to HfO₂, which should shift nothing, yet its vacuum step lies 0.26 ± 0.05 V from that of the stack with no layer, for an unknown cause. So the zero of these shifts is unsure by about that much, and those from the blank were mostly more negative than the measured ones.", "threshold_shift_of_all_cells_V": {"mean": -0.801, "standard_error": 0.067, "cells": 128, "mean_from_the_stack_with_no_layer": -0.536}, "r2SCAN": {"vacuum_step_hafnia_less_silica_eV": -0.451, "slab_gap_eV": 4.433, "highest_filled_state_shares": {"Si": 0.01, "O": 0.96, "Hf": 0.02, "Sr": 0.0, "Pr": 0.01}, "lowest_empty_state_shares": {"Si": 0.24, "O": 0.68, "Hf": 0.03, "Sr": 0.0, "Pr": 0.05}, "threshold_shift_V": -1.571, "largest_force_left_eV_per_angstrom": 0.118, "dopants": {"Pr": {"effective_coordination_number": 5.46, "oxygen_bond_angstrom": 2.441, "share_of_its_oxygens_on_Si": 0.59, "share_of_its_oxygens_on_Hf": 0.48}, "Sr": {"effective_coordination_number": 6.0, "oxygen_bond_angstrom": 2.563, "share_of_its_oxygens_on_Si": 0.31, "share_of_its_oxygens_on_Hf": 0.69}}, "Si_O_Si_bridges": 41, "oxygens_on_one_Si": 14, "O_O_bonds": 0}, "structure_from_the_learned_potentials": {"cell_angstrom": [10.5, 10.5, 30.0], "elements": "Si O Si O Si O Si Si O O O Si O Si O O O Si O O O O Si O Si O O O O Si O O O O O O Si Si Si Si Si O O O O O Si O O O O O O O O O Si O O O Si Si O O O Si O Si O O Si Si O O Hf Hf O O Hf O Hf O O O O Hf Hf O Hf O Hf O O Hf O O O O O Hf O Hf O O O O Hf O O O O Hf O O Hf O O Hf Hf O O Hf O Hf Hf O Hf O O O Hf O O O Hf O O O O O O Hf Hf O O Sr Pr Pr Sr Pr O Pr O Pr O O O O O O O O Pr", "tags": "0101000011111101111111011001100100101110100001111000001000010100110100101212211221211221122211122111212111112212111122111222121212212212221212221111111111111111111", "positions_angstrom": [[3.743, 9.258, 7.534], [7.009, 4.582, 9.973], [0.996, 9.025, 6.692], [3.731, 2.049, 11.033], [5.669, 6.847, 7.7], [3.729, 0.395, 7.747], [1.188, 6.043, 6.373], [9.689, 3.949, 6.142], [1.378, 2.496, 14.64], [3.999, 4.413, 13.937], [7.732, 4.306, 12.478], [8.72, 1.32, 9.6], [1.708, 7.01, 10.174], [1.858, 5.415, 10.443], [6.398, 7.084, 9.125], [0.263, 4.602, 17.09], [5.312, 10.358, 11.1], [9.339, 4.45, 16.295], [0.345, 4.769, 10.231], [8.809, 0.179, 10.733], [4.811, 1.244, 13.313], [1.613, 9.628, 10.685], [3.985, 4.706, 6.494], [9.141, 1.564, 13.098], [3.925, 10.439, 13.952], [5.349, 4.508, 5.569], [6.988, 3.467, 7.402], [8.718, 2.745, 10.451], [4.913, 9.18, 13.958], [10.188, 5.199, 8.807], [9.614, 4.097, 7.769], [10.462, 9.796, 12.594], [8.946, 6.193, 9.092], [3.477, 3.138, 6.733], [2.314, 5.135, 11.988], [4.702, 2.614, 8.815], [5.038, 1.304, 11.656], [8.243, 5.924, 12.778], [3.97, 3.362, 10.096], [4.295, 1.884, 7.43], [7.39, 3.475, 11.11], [2.595, 9.152, 6.385], [4.532, 5.652, 7.745], [8.241, 4.316, 5.436], [0.747, 9.041, 8.303], [2.76, 4.338, 9.568], [3.945, 5.124, 12.481], [7.862, 9.813, 13.111], [7.777, 6.694, 11.32], [8.18, 1.117, 6.398], [0.695, 7.567, 6.026], [9.844, 1.242, 8.408], [0.072, 10.287, 6.204], [0.232, 5.026, 5.556], [2.63, 10.204, 13.002], [2.716, 5.594, 5.969], [6.854, 4.629, 6.251], [5.634, 1.477, 6.618], [7.288, 1.22, 8.809], [6.377, 2.285, 11.543], [9.772, 1.103, 6.756], [9.068, 0.101, 12.367], [5.046, 8.304, 7.197], [3.22, 8.6, 8.927], [4.68, 4.366, 11.191], [7.524, 6.111, 9.834], [6.85, 6.189, 6.761], [1.739, 8.542, 9.548], [0.929, 5.877, 7.984], [10.278, 2.436, 5.958], [1.355, 0.007, 12.026], [7.044, 1.832, 7.313], [4.319, 9.797, 18.707], [2.976, 3.016, 22.551], [10.464, 1.355, 15.588], [1.728, 6.507, 24.137], [5.831, 4.762, 24.561], [4.207, 3.02, 18.448], [3.196, 10.12, 20.35], [0.581, 4.758, 24.564], [1.728, 3.01, 24.137], [1.983, 4.396, 19.832], [8.226, 3.009, 22.552], [7.16, 4.78, 19.637], [1.18, 6.787, 19.646], [9.639, 8.258, 23.033], [6.978, 3.01, 24.138], [9.984, 3.006, 19.155], [3.394, 2.973, 20.274], [0.583, 8.258, 24.558], [4.39, 8.262, 23.033], [5.505, 10.011, 22.748], [4.247, 4.734, 20.96], [6.138, 3.369, 17.949], [3.492, 0.511, 15.405], [0.583, 1.26, 24.56], [8.225, 6.513, 22.551], [9.358, 1.323, 20.916], [3.869, 8.044, 16.485], [5.065, 8.067, 18.045], [3.024, 4.763, 24.509], [8.002, 6.47, 20.507], [0.254, 6.506, 22.748], [4.385, 1.211, 20.916], [3.853, 8.251, 20.93], [1.462, 9.604, 19.305], [7.484, 6.148, 17.549], [9.249, 8.113, 20.856], [0.256, 3.01, 22.747], [2.974, 10.009, 22.55], [6.766, 7.831, 16.719], [9.64, 4.758, 23.034], [9.201, 6.447, 18.8], [5.796, 5.235, 17.112], [0.202, 1.061, 19.265], [9.391, 10.085, 18.858], [8.275, 1.263, 24.509], [1.726, 10.008, 24.135], [10.35, 8.304, 19.064], [0.887, 1.274, 17.336], [6.776, 7.561, 19.345], [9.64, 1.26, 23.034], [5.832, 1.26, 24.563], [6.976, 6.511, 24.136], [8.368, 3.086, 20.381], [3.025, 8.26, 24.508], [3.04, 6.328, 20.381], [3.024, 1.262, 24.503], [4.033, 6.612, 18.785], [8.272, 4.761, 24.506], [4.39, 4.761, 23.034], [9.475, 4.877, 20.888], [8.275, 8.261, 24.509], [8.224, 10.012, 22.552], [0.242, 4.94, 19.078], [5.504, 3.01, 22.749], [2.975, 6.51, 22.551], [5.833, 8.263, 24.56], [7.029, 2.087, 19.329], [0.252, 10.009, 22.748], [5.789, 2.505, 16.189], [4.392, 1.26, 23.032], [6.978, 10.01, 24.138], [5.504, 6.512, 22.746], [0.055, 8.198, 17.095], [5.17, 6.691, 14.978], [3.409, 2.839, 15.703], [6.048, 8.443, 12.065], [7.411, 10.195, 20.243], [9.061, 8.613, 15.318], [9.79, 5.732, 13.021], [7.199, 1.714, 14.532], [7.373, 6.859, 13.754], [2.136, 9.463, 16.77], [9.341, 3.303, 15.14], [1.051, 1.546, 11.765], [0.526, 10.037, 15.182], [8.141, 4.027, 17.341], [1.972, 1.449, 20.16], [4.571, 6.595, 12.54], [8.796, 5.976, 15.975], [8.583, 0.5, 15.751], [0.188, 3.42, 12.807]]}, "structure_after_r2SCAN": {"cell_angstrom": [10.5, 10.5, 30.0], "elements": "Si O Si O Si O Si Si O O O Si O Si O O O Si O O O O Si O Si O O O O Si O O O O O O Si Si Si Si Si O O O O O Si O O O O O O O O O Si O O O Si Si O O O Si O Si O O Si Si O O Hf Hf O O Hf O Hf O O O O Hf Hf O Hf O Hf O O Hf O O O O O Hf O Hf O O O O Hf O O O O Hf O O Hf O O Hf Hf O O Hf O Hf Hf O Hf O O O Hf O O O Hf O O O O O O Hf Hf O O Sr Pr Pr Sr Pr O Pr O Pr O O O O O O O O Pr", "tags": "0101000011111101111111011001100100101110100001111000001000010100110100101212211221211221122211122111212111112212111122111222121212212212221212221111111111111111111", "positions_angstrom": [[3.743, 9.258, 7.534], [6.982, 4.58, 9.948], [0.996, 9.025, 6.692], [3.693, 2.013, 11.01], [5.669, 6.847, 7.7], [3.729, 0.395, 7.747], [1.188, 6.043, 6.373], [9.689, 3.949, 6.142], [1.126, 2.5, 14.63], [3.937, 4.386, 13.907], [7.611, 4.312, 12.477], [8.713, 1.331, 9.609], [1.7, 7.003, 10.172], [1.838, 5.401, 10.44], [6.398, 7.084, 9.125], [-0.078, 4.528, 17.034], [5.303, 10.336, 11.07], [9.019, 4.436, 16.207], [0.328, 4.757, 10.228], [8.762, 0.177, 10.72], [4.756, 1.2, 13.304], [1.638, 9.664, 10.637], [3.985, 4.706, 6.494], [9.081, 1.484, 13.133], [3.827, 10.408, 13.944], [5.349, 4.508, 5.569], [6.988, 3.467, 7.402], [8.68, 2.751, 10.479], [4.82, 9.15, 13.924], [10.188, 5.199, 8.807], [9.614, 4.097, 7.769], [10.443, 9.775, 12.485], [8.946, 6.193, 9.092], [3.477, 3.138, 6.733], [2.267, 5.09, 11.977], [4.702, 2.614, 8.815], [4.993, 1.263, 11.644], [8.157, 5.927, 12.775], [3.933, 3.335, 10.09], [4.295, 1.884, 7.43], [7.324, 3.473, 11.1], [2.595, 9.152, 6.385], [4.532, 5.652, 7.745], [8.241, 4.316, 5.436], [0.747, 9.041, 8.303], [2.736, 4.322, 9.554], [3.893, 5.089, 12.453], [7.839, 9.693, 13.047], [7.724, 6.695, 11.312], [8.18, 1.117, 6.398], [0.695, 7.567, 6.026], [9.844, 1.242, 8.408], [0.072, 10.287, 6.204], [0.232, 5.026, 5.556], [2.564, 10.225, 12.953], [2.716, 5.594, 5.969], [6.854, 4.629, 6.251], [5.634, 1.477, 6.618], [7.288, 1.22, 8.809], [6.331, 2.267, 11.556], [9.772, 1.103, 6.756], [9.028, 0.043, 12.35], [5.046, 8.304, 7.197], [3.22, 8.6, 8.927], [4.651, 4.325, 11.182], [7.518, 6.103, 9.828], [6.85, 6.189, 6.761], [1.738, 8.538, 9.549], [0.929, 5.877, 7.984], [10.278, 2.436, 5.958], [1.308, 0.037, 11.964], [7.044, 1.832, 7.313], [3.9, 9.638, 18.615], [2.516, 2.869, 22.458], [10.169, 1.29, 15.472], [1.267, 6.36, 24.044], [5.37, 4.615, 24.468], [3.834, 2.948, 18.298], [2.792, 9.977, 20.266], [0.12, 4.611, 24.47], [1.268, 2.863, 24.044], [1.587, 4.247, 19.728], [7.765, 2.862, 22.458], [6.768, 4.641, 19.528], [0.75, 6.64, 19.635], [9.179, 8.111, 22.94], [6.517, 2.863, 24.045], [9.565, 2.869, 19.053], [3.002, 2.834, 20.146], [0.123, 8.111, 24.464], [3.93, 8.115, 22.94], [5.044, 9.864, 22.654], [3.838, 4.584, 20.856], [5.797, 3.356, 17.895], [3.306, 0.466, 15.373], [0.122, 1.113, 24.467], [7.764, 6.366, 22.458], [8.932, 1.18, 20.816], [3.538, 7.975, 16.344], [4.656, 7.924, 17.938], [2.563, 4.616, 24.416], [7.601, 6.341, 20.413], [-0.207, 6.359, 22.654], [3.977, 1.074, 20.811], [3.444, 8.103, 20.848], [1.087, 9.477, 19.197], [7.152, 6.13, 17.44], [8.811, 7.985, 20.763], [-0.205, 2.863, 22.654], [2.514, 9.862, 22.456], [6.49, 7.836, 16.615], [9.18, 4.611, 22.941], [8.822, 6.336, 18.716], [5.424, 5.269, 17.061], [-0.194, 0.938, 19.161], [9.005, 9.947, 18.767], [7.814, 1.116, 24.416], [1.266, 9.861, 24.041], [9.989, 8.177, 18.977], [0.526, 1.148, 17.258], [6.368, 7.406, 19.22], [9.18, 1.114, 22.94], [5.372, 1.113, 24.47], [6.516, 6.364, 24.043], [7.964, 2.941, 20.296], [2.564, 8.113, 24.415], [2.625, 6.182, 20.289], [2.564, 1.115, 24.409], [3.529, 6.523, 18.654], [7.811, 4.614, 24.413], [3.93, 4.614, 22.941], [9.046, 4.735, 20.797], [7.815, 8.114, 24.416], [7.764, 9.865, 22.459], [-0.157, 4.803, 19.015], [5.044, 2.864, 22.656], [2.515, 6.364, 22.458], [5.373, 8.116, 24.467], [6.627, 1.986, 19.207], [-0.209, 9.862, 22.654], [5.554, 2.537, 16.099], [3.932, 1.113, 22.938], [6.518, 9.864, 24.045], [5.043, 6.365, 22.653], [-0.242, 8.117, 17.03], [4.932, 6.692, 14.892], [3.213, 2.806, 15.654], [5.994, 8.409, 12.061], [7.012, 10.062, 20.118], [8.661, 8.598, 15.312], [9.7, 5.705, 12.983], [7.006, 1.86, 14.445], [7.273, 6.888, 13.722], [1.78, 9.416, 16.708], [9.036, 3.308, 15.029], [0.989, 1.571, 11.699], [0.21, 9.98, 15.086], [7.787, 4.012, 17.214], [1.573, 1.316, 20.064], [4.498, 6.57, 12.462], [8.505, 5.963, 15.886], [8.268, 0.519, 15.698], [0.036, 3.397, 12.787]]}, "notes_on_the_results": {"known_limit": "Where our DFT code holds a lanthanide's 4f shell in the core, it uses pslibrary's PAW files with an added f projector. That projector was set by agreement with VASP, so a repeat in VASP isn't wholly independent. "}, "run_times": ["melt and quench of 2 cells with the learned potential PET-MAD, 64 runs (163 atoms): 2,326 to 5,967 s each on 4 vCPUs (AMD EPYC, Intel Xeon).", "r²SCAN relaxation in our DFT code, 128 runs (163 atoms): 181 to 1,067 s each on 16 vCPUs (AMD EPYC, Intel Xeon).", "HSE06 single point in our DFT code, 4 runs (163 atoms): 485 to 1,467 s each on 16 vCPUs (AMD EPYC, Intel Xeon)."]}